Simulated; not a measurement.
{"formula": "ScCoNiIn", "space_group": "F-43m", "property": "altermagnetism and spin splitting", "method": {"name": "r²SCAN", "program": "dft", "known_error": "Its classing of a given order agreed with a second analysis for all 137 antiferromagnets in our tests, so it is as sure as the calculated order and structure."}, "notes": ["The remaining notes are on the crystal's structure and ground state.", "r²SCAN puts the magnetic metals Cr, Fe and Co too low in energy beside many of their compounds, so one that has been made can seem unstable, most of all where that element is among its competing phases.", "r²SCAN can give a metal moments that are too large, or that the real one lacks, and can choose the wrong order."], "caution": "The crystal's structure or ground state is in some doubt; see the notes after the results.", "values": {"is_altermagnet": false, "largest_spin_moment_within_a_sphere_μB": 1.55}, "structure": {"cell": {"a": 6.25}, "sites": [["Sc", "4a", 0, 0, 0], ["Co", "4c", 0.25, 0.25, 0.25], ["Ni", "4d", 0.75, 0.75, 0.75], ["In", "4b", 0.5, 0.5, 0.5]], "relaxed_in": "r²SCAN", "starting_structure": "a calculated one from the Open Quantum Materials Database"}, "ground_state": {"method": "r²SCAN", "program": "dft", "energy_above_hull_meV_per_atom": 23, "magnetic_order": "antiferromagnetic"}, "notes_on_the_results": {"notes": ["In the calculated order, spins are opposed in 2/3 of the Co–Co pairs at 4.42 Å and in none at 6.25 Å. The real crystal's pattern can be another.", "It isn't an altermagnet, since a translation takes one spin's atoms to the other's, which makes the two spins' bands the same at every k-point. None of the orders that were searched is one.", "The remaining notes are on the crystal's structure and ground state.", "In its magnetic order, a distortion strains the crystal by up to 0.2%, which is averaged out in the structure that is given."]}}